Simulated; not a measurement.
{"formula": "Ti3Co", "space_group": "Cmcm", "property": "orbital make-up of the electronic states", "method": {"name": "r²SCAN, with Löwdin's projections of the states", "program": "our DFT code", "known_error": "In our tests on 61 crystals, our DFT code and VASP agreed within 0.05 eV on a centre and 1 point on a share nine times in ten, but another choice of orbitals often changes a share by 10 to 60% of itself, and typically moves a centre by 0.1 eV, or by 0.3 for an early metal's d and 0.7 for a metal's p."}, "notes": ["Our DFT code projects the states on free atoms' orbitals, made orthogonal by Löwdin's method, and our own script averages over energy, so counts and shares are approximate.", "A shell's centre is the mean energy of the middle 80% of its filled states, over all its element's atoms, and its marks are the means around their 10% and 90% points. Its count includes its share of the bonds, so a formally empty shell has one too.", "Energies are from the Fermi level, and states are counted down to −12 eV, or −17 for Ti 3d. A shell may have gaps between its marks, so its centre is a mean and needn't be a level. Weight in a distant band can pull a mark far out, and the centre too.", "Densities of states are of both spins, and are converged to about 5%, except beside narrow peaks and in dips. Those at the Fermi level are averaged over about 0.1 eV, so beside a steep edge they take in its tail.", "The rest of the states lies in shells that aren't named, such as most elements' outer s, or in no orbital, as between the atoms. Most metals' empty p shells aren't projected on, so their neighbours' counts and shares take in part of that weight.", "The remaining notes are on the crystal's structure and ground state.", "r²SCAN puts the magnetic metals Cr, Fe and Co too low in energy beside many of their compounds, so one that has been made can seem unstable, most of all where that element is among its competing phases.", "r²SCAN can give a metal moments that are too large, or that the real one lacks, and can choose the wrong order."], "caution": "The crystal's structure or ground state is in some doubt; see the notes after the results.", "structure": {"cell": {"a": 2.901, "b": 9.992, "c": 8.476}, "sites": [["Ti", "4c", 0, 0.0745, 0.25], ["Ti", "8f", 0, 0.3693, 0.0522], ["Co", "4c", 0, 0.7718, 0.25]], "relaxed_in": "r²SCAN", "starting_structure": "a calculated one from the Alexandria database"}, "values": {"filled_shells": {"Ti 3d": {"electrons_per_atom": 2.9, "centre_eV": -1.46, "lower_mark_eV": -3.2, "upper_mark_eV": -0.3}, "Co 3d": {"electrons_per_atom": 7.9, "centre_eV": -2.31, "lower_mark_eV": -3.3, "upper_mark_eV": -1.2}}, "states_at_the_fermi_level_per_eV_per_atom": 0.86, "mean_states_per_eV_per_atom_in_ranges_from_the_fermi_level": {"−1.5 to 0 eV": 1.12, "−0.3 to 0 eV": 1.16, "0 to 0.3 eV": 1.07, "0 to 1.5 eV": 1.18}, "shares_at_the_fermi_level_percent": {"Ti 3d": 71, "Co 3d": 13, "the rest": 16}, "states_at_the_fermi_level_per_eV_per_atom_of_its_element": {"Ti 3d": 0.82, "Co 3d": 0.45}}, "ground_state": {"method": "r²SCAN", "program": "our DFT code", "energy_above_hull_meV_per_atom": 66, "magnetic_order": "antiferromagnetic", "kind_of_order_is_decided_in_this_method": false}, "notes_on_the_results": {"notes": ["Within 1.5 eV of the Fermi level the density of states, per eV and atom and averaged over about 0.1 eV, is highest (1.79) at the upper end of that range. Within 1.5 eV of the Fermi level it is lowest (0.70) at −1.35 eV.", "The remaining notes are on the crystal's structure and ground state.", "The magnetic order is undecided, since the lowest states are too close to rank with confidence."]}, "run_times": {"this_property": ["Our DFT code, r²SCAN single point with density of states (16 atoms, 240 k-points, 1,288-point k-mesh for the density of states, spin-polarised): 3.2 min on 16 vCPUs (AMD EPYC)."]}}